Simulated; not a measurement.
{"formula": "RbNaFe2Cl6", "space_group": "C2/c", "property": "magnetic ground state among collinear orders", "method": {"name": "r²SCAN+U+rVV10 (U = 2.5 eV on Fe)", "program": "dft", "known_error": "On oxides and halides with a U in our tests, it told rightly whether a magnet has a net moment or is an antiferromagnet in 158 of 184, missed measured ordered moments by 0.3 μB on average, and gave an order to 10 of 11 that really have none. Its competing phases and elements may have used any of our builds. Put on one zero, their energies agreed within 0.13 meV per atom in nine of ten, but about one magnetic run in fifty ended in another state."}, "notes": ["The moments are spins alone, and a site's is that within a sphere whose radius is about 0.4 of its atom's shortest bond.", "A label such as Cl1 counts that element's sites, in the structure's order.", "In our tests on five chlorides and bromides, the gap in r²SCAN with a U was up to 1.5 eV too narrow."], "caution": "Some of these results are doubtful; see the notes after them.", "structure": {"cell": {"a": 13.426, "b": 11.569, "c": 7.102, "beta": 103.19}, "sites": [["Rb", "4e", 0, 0.1765, 0.25], ["Na", "4e", 0, 0.5943, 0.25], ["Fe", "8f", 0.2218, 0.1001, 0.7497], ["Cl", "8f", 0.1066, 0.412, 0.13], ["Cl", "8f", 0.144, 0.0344, 0.0045], ["Cl", "8f", 0.1511, 0.2739, 0.6477]], "relaxed_in": "r²SCAN+U+rVV10 (U = 2.5 eV on Fe)", "starting_structure": "a calculated one from the Alexandria database"}, "values": {"magnetic_order": "antiferromagnetic", "kind_of_order_is_decided_in_this_method": true, "net_moment_μB_per_formula_unit": 0.0, "site_moments_μB": {"Fe": [3.48, -3.48], "Cl1": [0.04, -0.04], "Cl3": [0.05, -0.05]}, "list_of_orders": [{"order": "the ground state's order (spins opposed in all of the Fe–Fe pairs at 4.24 Å, all at 4.90 Å and none at 5.96 Å)", "energy_meV_per_magnetic_atom": -8.9}, {"order": "spins opposed in all of the Fe–Fe pairs at 4.24 Å, all at 4.90 Å and all at 5.96 Å", "energy_meV_per_magnetic_atom": -8.8}, {"order": "spins opposed in all of the Fe–Fe pairs at 4.24 Å, none at 4.90 Å and all at 5.96 Å", "energy_meV_per_magnetic_atom": -8.5}, {"order": "spins opposed in all of the Fe–Fe pairs at 4.24 Å, none at 4.90 Å and none at 5.96 Å", "energy_meV_per_magnetic_atom": -8.3}, {"order": "parallel spins", "energy_meV_per_magnetic_atom": 0}]}, "ground_state": {"method": "r²SCAN+U+rVV10", "program": "dft", "energy_above_hull_meV_per_atom": 55}, "notes_on_the_results": {"notes": ["By their coarse meshes of k-points, the list's energies can be several meV off.", "Spins are opposed in all of the Fe–Fe pairs at 4.24 Å and in all at 4.90 Å. The spins form alternating (001) layers, 3.5 Å apart.", "This is the lowest state found from 11 collinear starts. The list's distances and energies, per Fe, are from rougher runs with fewer k-points, on the structure relaxed from parallel spins. With the full k-points, and relaxed only where that promised a gain, this state lies 8.9 meV per Fe below parallel spins. Relaxing this order promised next to no gain, so its structure is the one to which the parallel start relaxed. The list leaves out further states, from −4.6 up.", "The electrons with a U may settle in several states, and this is the lowest that a search found in this cell."]}}